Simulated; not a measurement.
{"formula": "S2Cl2", "space_group": "Fdd2", "property": "effective masses", "method": {"name": "r²SCAN+rVV10 without spin–orbit coupling or phonons, as the bare bands' conductivity masses, averaged over each edge's carriers at 300 K", "program": "The DFT code and BoltzTraP2 26.3.1"}, "notes": ["A carrier's mass is the harmonic mean over directions.", "The distance to the next band is the least at one k-point, among the states within 0.1 eV of the edge.", "Coordinates of k are in the reciprocal axes of the conventional cell.", "The remaining notes are on the crystal's structure and ground state.", "In a crystal of molecules, the gap in r²SCAN+rVV10 was typically 35 to 45% narrower than by G₀W₀ in our tests."], "values": {"electron_mass_mₑ": 3.7, "electron_masses_by_direction_mₑ": {"along c": 2.7, "along b": 3.3, "along a": 7.1}, "electron_density_of_states_mass_mₑ": 5.4, "effective_density_of_conduction_states_at_300_K_per_cm3": 3.2e+20, "conduction_bottom_at": "near k = (1, 1, 0.13)", "distance_to_the_next_conduction_band_eV": 0.0, "hole_mass_mₑ": 6.6, "hole_masses_by_direction_mₑ": {"along b": 4.8, "along c": 6.4, "along a": 12}, "hole_density_of_states_mass_mₑ": 7.3, "effective_density_of_valence_states_at_300_K_per_cm3": 5e+20, "valence_top_at": "near k = (0, 0, 0.56)", "distance_to_the_next_valence_band_eV": 0.0}, "structure": {"cell": {"a": 17.045, "b": 21.261, "c": 4.669}, "sites": [["S", "16b", 0.0191, 0.1569, 0], ["S", "16b", 0.0717, 0.3167, 0.714], ["Cl", "16b", 0.0162, 0.416, 0.2231], ["Cl", "16b", 0.1162, 0.0011, 0.2139]], "relaxed_in": "r²SCAN+rVV10", "starting_structure": "a measured one from the Crystallography Open Database"}, "ground_state": {"method": "r²SCAN+rVV10", "program": "dft", "energy_above_hull_meV_per_atom": 0, "magnetic_order": "none"}, "notes_on_the_results": {"on_the_method": {"known_error": "We have no test on crystals of molecules or on bands as narrow as its electrons' and holes', whose masses depend strongly on the functional, and whose real carriers often hop as small polarons."}}, "run_times": {"this_property": ["r²SCAN+rVV10 single point with band energies, 6 runs (16 atoms, 24 k-points): from 10 s (bands at 32 k-points) to 31 s (bands at 320 k-points) on 16 vCPUs (AMD EPYC), summing to 2.1 min.", "r²SCAN+rVV10 single point with band energies (16 atoms, 24 k-points, bands at 2 k-points): 12 s on 4 vCPUs (AMD EPYC).", "BoltzTraP2, band interpolation and Boltzmann transport (16 atoms, 13 bands, 550 irreducible k-points): 12 s on 4 vCPUs (Intel Xeon).", "Together these used 36 vCPU-minutes."]}}